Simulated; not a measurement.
{"formula": "SrRu2Ge2B", "space_group": "P4/mmm", "property": "Bader charges", "method": {"name": "r²SCAN, with Bader's analysis of the density", "program": "our DFT code", "known_error": "In our tests on over 100 crystals, our DFT code's and VASP's mean charges of an element differed by 0.01 e in the median, and by about 0.3 e at most, in perchlorates, where our DFT code's match a calculation with all the electrons."}, "notes": ["A Bader charge is not an oxidation state: in a salt it's usually smaller, and in an alloy it also counts how the atoms share the space.", "Our own script averages the atoms' charges, and gives any maximum of the density on a bond between two like atoms of a non-metal or metalloid to those atoms.", "Electrons between the atoms, as in an electride, count as an atom's unless the density has a maximum there."], "values": {"mean_charges_e": {"Sr": 1.37, "Ru": -0.32, "Ge": -0.23, "B": -0.26}, "mean_basin_volumes_Å3": {"Sr": 17.2, "Ru": 17.1, "Ge": 19.3, "B": 9.1}}, "structure": {"cell": {"a": 4.179, "c": 5.68}, "sites": [["Sr", "1a", 0, 0, 0], ["Ru", "2e", 0, 0.5, 0.5], ["Ge", "2h", 0.5, 0.5, 0.2336], ["B", "1b", 0, 0, 0.5]], "relaxed_in": "r²SCAN", "starting_structure": "a calculated one, made by putting other elements into a structure from the Materials Project or the Crystallography Open Database and relaxing it with the learned potential PET-OMat"}, "ground_state": {"method": "r²SCAN", "program": "our DFT code", "energy_above_hull_meV_per_atom": 46, "magnetic_order": "none"}, "run_times": {"this_property": ["Our DFT code, r²SCAN single point with Bader charges (6 atoms, 864 k-points): 19 s on 4 vCPUs (AMD EPYC)."]}}